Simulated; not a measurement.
{"series": "Competing phases: rutile TiO₂ with n times 1 La for Ti and 1 V for Ti, in the lowest arrangement found, stress-free", "what_changes": "the share", "about": "These values are gathered from the members' own records, and the series may have further members that aren't given here. A pair of members is compared in the methods that have both. The methods disagree on it if two put it in opposite orders, each by more than any stated margin, and it's otherwise too close to tell if one is within that margin. Signs are counted likewise. A percentage is null where the mean size is within the margin. Agreement between methods doesn't show that they're right.", "quantities": [{"quantity": "the anatase phase's energy over the rutile one's, in meV per formula unit", "methods_and_checks": [{"for": ["n = 0"], "about": "DFT in VASP at 0 K, in small ordered cells, from structures that the learned potential PET-MAD proposed. Each functional has its own relaxations, but for HSE06, which is on the r²SCAN+rVV10 structures. Of the checks against measurements that bear on such cells, r²SCAN+rVV10 passed none and missed 1, as the members' records say. Every method here puts undoped anatase, brookite and α-PbO₂-type TiO₂ below rutile, though all three are measured to lie above it."}, {"for": ["n = 1 in 16 formula units, Ti₁₄LaVO₃₂", "n = 1 in 8 formula units, Ti₆LaVO₁₆"], "about": "DFT in VASP at 0 K, in small ordered cells, from structures that the learned potential PET-MAD proposed. Each functional has its own relaxations, but for HSE06, which is on the r²SCAN+rVV10 structures. Of the checks against measurements that bear on such cells, r²SCAN+rVV10 passed none and missed 1, as the members' records say. A doped cell is one arrangement in one shape of cell, either of which can decide the sign of a change. Every method here puts undoped anatase, brookite and α-PbO₂-type TiO₂ below rutile, though all three are measured to lie above it."}], "members": [{"member": "n = 0", "r²SCAN+rVV10": -4.3, "PBEsol": -62.8, "LDA": -34.6, "HSE06": -91.3}, {"member": "n = 1 in 16 formula units, Ti₁₄LaVO₃₂", "note": "The rutile cell is partly rebuilt, since its framework has 2 bonds that the ideal phase lacks. ", "r²SCAN+rVV10": -2.6, "PBEsol": -58.0, "LDA": -30.3, "HSE06": -95.1}, {"member": "n = 1 in 8 formula units, Ti₆LaVO₁₆", "note": "As the cell repeats, its added La and V atoms form endless rows of sites under 4.7 Å apart. The rutile cell is partly rebuilt, since its framework has 1 bond that the ideal phase lacks.", "r²SCAN+rVV10": -36.8, "PBEsol": -68.8, "LDA": -73.5, "HSE06": -83.5}], "agreement": {"margin": 1.5, "all methods": {"on_each_member's_sign": {"agree": 3, "disagree": 0}, "on_each_pair's_order": {"agree": 0, "disagree": 3}}, "PBEsol against r²SCAN+rVV10": {"on_each_member's_sign": {"agree": 3, "disagree": 0}, "on_each_pair's_order": {"agree": 3, "disagree": 0}, "mean_difference": -48.6, "mean_absolute_difference_as_percent_of_the_mean_size": 333.9, "mean_absolute_difference_in_changes_between_members_as_percent_of_their_mean_size": 77.5}, "LDA against r²SCAN+rVV10": {"on_each_member's_sign": {"agree": 3, "disagree": 0}, "on_each_pair's_order": {"agree": 3, "disagree": 0}, "mean_difference": -31.6, "mean_absolute_difference_as_percent_of_the_mean_size": 216.7, "mean_absolute_difference_in_changes_between_members_as_percent_of_their_mean_size": 26.3}, "HSE06 against r²SCAN+rVV10": {"on_each_member's_sign": {"agree": 3, "disagree": 0}, "on_each_pair's_order": {"agree": 0, "disagree": 3}, "mean_difference": -75.4, "mean_absolute_difference_as_percent_of_the_mean_size": 517.6, "mean_absolute_difference_in_changes_between_members_as_percent_of_their_mean_size": 133.9}}}, {"quantity": "the α-PbO₂-type phase's energy over the rutile one's, in meV per formula unit", "methods_and_checks": [{"for": ["n = 0"], "about": "DFT in VASP at 0 K, in small ordered cells, from structures that the learned potential PET-MAD proposed. Each functional has its own relaxations, but for HSE06, which is on the r²SCAN+rVV10 structures. Of the checks against measurements that bear on such cells, r²SCAN+rVV10 passed none and missed 1, as the members' records say. Every method here puts undoped anatase, brookite and α-PbO₂-type TiO₂ below rutile, though all three are measured to lie above it."}, {"for": ["n = 1 in 16 formula units, Ti₁₄LaVO₃₂", "n = 1 in 8 formula units, Ti₆LaVO₁₆"], "about": "DFT in VASP at 0 K, in small ordered cells, from structures that the learned potential PET-MAD proposed. Each functional has its own relaxations, but for HSE06, which is on the r²SCAN+rVV10 structures. Of the checks against measurements that bear on such cells, r²SCAN+rVV10 passed none and missed 1, as the members' records say. A doped cell is one arrangement in one shape of cell, either of which can decide the sign of a change. Every method here puts undoped anatase, brookite and α-PbO₂-type TiO₂ below rutile, though all three are measured to lie above it."}], "members": [{"member": "n = 0", "r²SCAN+rVV10": -26.6, "PBEsol": -22.4, "LDA": -28.5, "HSE06": -6.2}, {"member": "n = 1 in 16 formula units, Ti₁₄LaVO₃₂", "note": "The rutile cell is partly rebuilt, since its framework has 2 bonds that the ideal phase lacks. The α-PbO₂-type cell is partly rebuilt, since its framework has 2 bonds that the ideal phase lacks.", "r²SCAN+rVV10": -52.9, "PBEsol": -41.9, "LDA": -52.6, "HSE06": -32.2}, {"member": "n = 1 in 8 formula units, Ti₆LaVO₁₆", "note": "As the cell repeats, its added La and V atoms form endless rows of sites under 4.7 Å apart. The rutile cell is partly rebuilt, since its framework has 1 bond that the ideal phase lacks. The α-PbO₂-type cell is partly rebuilt, since its framework has 2 bonds that the ideal phase lacks.", "r²SCAN+rVV10": -63.8, "PBEsol": -26.9, "LDA": -79.2, "HSE06": 24.3}], "agreement": {"margin": 1.5, "all methods": {"on_each_member's_sign": {"agree": 2, "disagree": 1}, "on_each_pair's_order": {"agree": 1, "disagree": 2}}, "PBEsol against r²SCAN+rVV10": {"on_each_member's_sign": {"agree": 3, "disagree": 0}, "on_each_pair's_order": {"agree": 2, "disagree": 1}, "mean_difference": 17.4, "mean_absolute_difference_as_percent_of_the_mean_size": 36.4, "mean_absolute_difference_in_changes_between_members_as_percent_of_their_mean_size": 87.9}, "LDA against r²SCAN+rVV10": {"on_each_member's_sign": {"agree": 3, "disagree": 0}, "on_each_pair's_order": {"agree": 3, "disagree": 0}, "mean_difference": -5.67, "mean_absolute_difference_as_percent_of_the_mean_size": 12.3, "mean_absolute_difference_in_changes_between_members_as_percent_of_their_mean_size": 42.2}, "HSE06 against r²SCAN+rVV10": {"on_each_member's_sign": {"agree": 2, "disagree": 1}, "on_each_pair's_order": {"agree": 1, "disagree": 2}, "mean_difference": 43.1, "mean_absolute_difference_as_percent_of_the_mean_size": 90.2, "mean_absolute_difference_in_changes_between_members_as_percent_of_their_mean_size": 182.0}}}]}